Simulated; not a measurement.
{"formula": "Ni3Ir", "space_group": "Pmm2", "property": "magnetic ground state among collinear orders", "method": {"name": "r²SCAN", "program": "dft", "known_error": "On metals of V to Ni other than oxides and halides in our tests, it told rightly whether a magnet has a net moment or is an antiferromagnet in 82 of 96, made strong magnets' net moments 14% too large on average, and gave moments to 13 of 22 that have no magnetic order. Its competing phases and elements may have used any of our builds. Put on one zero, their energies agreed within 0.13 meV per atom in nine of ten, but about one magnetic run in fifty ended in another state."}, "notes": ["The moments are spins alone, and a site's is that within a sphere whose radius is about 0.4 of its atom's shortest bond.", "A label such as Ni1 counts that element's sites, in the structure's order.", "The values with spin–orbit coupling rest on a further run, with no atom moved and the spins started along c. All the others leave it out.", "Moments that are too large can reverse the polarisation's sign, as they do in iron.", "In our tests r²SCAN made most magnetic metals' net moments too large, a few by over half. A weak moment can be several times too large, and even a large one may not be real."], "caution": "Some of these results are doubtful; see the notes after them.", "values": {"magnetic_order": "ferromagnetic", "kind_of_order_is_decided_in_this_method": true, "net_moment_μB_per_formula_unit": 2.83, "magnetisation_T": 0.71, "site_moments_μB": {"Ni1": 0.84, "Ni2": 0.62, "Ni3": 0.9, "Ir": 0.64}, "spin_polarisation_at_fermi_level_percent": -62, "with_spin_orbit": {"sizes_of_spin_moments_μB": {"Ni": {"from": 0.6, "to": 0.89}, "Ir": 0.6}, "net_spin_moment_μB_per_formula_unit": 2.73}, "without_it_on_the_same_k_points": {"sizes_of_spin_moments_μB": {"Ni": {"from": 0.62, "to": 0.9}, "Ir": 0.65}, "net_spin_moment_μB_per_formula_unit": 2.86}, "list_of_orders": [{"order": "parallel spins", "energy_meV_per_magnetic_atom": 0}, {"order": "spins opposed in none of the Ni1–Ni3 pairs at 2.50 Å, none at 2.57 Å, none of the Ni3–Ni3 pairs at 2.59 Å and all of the Ni1–Ni1 pairs at 4.14 Å (0.7 μB on only 2/3 of the Ni and no moment on Ir)", "energy_meV_per_magnetic_atom": 33}, {"order": "spins opposed in none of the Ni1–Ni3 pairs at 2.50 Å, none of the Ni1–Ni2 pairs at 2.52 Å, all of the Ni1–Ni3 pairs at 2.57 Å, none of the Ni3–Ni3 pairs at 2.59 Å and none of the Ni1–Ni1 pairs at 4.14 Å (0.5 to 0.8 μB on Ni and no moment on Ir)", "energy_meV_per_magnetic_atom": 37}]}, "structure": {"cell": {"a": 2.587, "b": 4.138, "c": 4.363}, "sites": [["Ni", "1a", 0, 0, 0], ["Ni", "1b", 0, 0.5, 0.328], ["Ni", "1c", 0.5, 0, 0.4915], ["Ir", "1d", 0.5, 0.5, 0.8295]], "relaxed_in": "r²SCAN", "starting_structure": "a calculated one from the Alexandria database"}, "ground_state": {"method": "r²SCAN", "program": "dft", "energy_above_hull_meV_per_atom": 59}, "notes_on_the_results": {"notes": ["By their coarse meshes of k-points, the list's energies can be several meV off.", "The polarisation is averaged over about 0.1 eV, and is negative since it favours the minority spin.", "Another structure of this formula, one from Alexandria in space group Pnma, lies 44 meV per atom below the crystal.", "This is the lowest state found from 34 collinear starts. The list's distances and energies, per Ni or Ir atom, are from rougher runs with fewer k-points, on the structure relaxed from parallel spins. With the two compared states relaxed and with the full k-points, the best other state lies 33 meV per Ni or Ir atom higher. The list leaves out further states, from +43 up."]}}